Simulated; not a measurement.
{"formula": "K2YbHgF6", "space_group": "C2", "property": "band gap", "method": {"name": "HSE06, without phonons or spin–orbit coupling", "program": "dft", "known_error": "We have no test on such magnets, and in our tests on 44 magnetic insulators of 3d metals HSE06 missed the measured gap by 0.7 eV on average."}, "notes": ["The least direct gap is taken within one spin.", "HSE06 with spin–orbit coupling isn't set up here for magnets.", "Spin–orbit coupling, which is left out, splits a partly filled f shell, and may change this gap markedly.", "Coordinates of k are in the reciprocal axes of the conventional cell.", "The remaining notes are on the crystal's structure and ground state.", "r²SCAN binds trivalent Yb too weakly, by about 0.6 eV for each Yb atom beyond its usual error, and divalent YbCl₂ by 0.4, in our tests against measurement. It also puts Yb's filled 4f levels too high, which narrows the gap of a compound of divalent Yb or closes it.", "r²SCAN can give a metal moments that are too large, or that the real one lacks, and can choose the wrong order."], "caution": "The crystal's structure or ground state is in some doubt; see the notes after the results.", "structure": {"cell": {"a": 10.939, "b": 6.323, "c": 6.439, "beta": 124.96}, "sites": [["K", "4c", 0.2495, 0, 0.2305], ["Yb", "2a", 0, 0.5218, 0], ["Hg", "2b", 0, 0.0158, 0.5], ["F", "4c", 0.0684, 0.2799, 0.8536], ["F", "4c", 0.0703, 0.7468, 0.8361], ["F", "4c", 0.2214, 0.5678, 0.3412]], "relaxed_in": "r²SCAN", "starting_structure": "a calculated one from the Open Quantum Materials Database"}, "values": {"band_gap_eV": 0.92, "gap_type": "between opposite spins", "valence_top_at": "zone-boundary point k = (1, 0, −0.5)", "conduction_bottom_at": "Γ", "least_direct_gap_eV": 2.52, "least_direct_gap_at": "zone-boundary point k = (1, 0, −0.5)", "band_gap_with_spin_orbit_eV": null, "sizes_of_the_largest_moments_within_atomic_spheres_μB": {"Yb": 0.98, "Hg": 0.28}}, "ground_state": {"method": "r²SCAN", "program": "dft", "energy_above_hull_meV_per_atom": 181, "band_gap_eV": 0.0, "band_gap_with_spin_orbit_eV": 0.0, "magnetic_order": "ferrimagnetic"}, "notes_on_the_results": {"notes": ["The valence top is in the spin of the negative moments, and the conduction bottom in the other.", "The structure was relaxed as a metal's, since r²SCAN leaves it no gap.", "The remaining notes are on the crystal's structure and ground state.", "The crystal's relaxation began in space group I4/m with 10 atoms in the primitive cell, and didn't keep that symmetry.", "With an open 4f shell on Yb, the crystal may really have a gap: in our tests r²SCAN left none in NaYbS₂, to which HSE06 gave 2.2 eV.", "Spin–orbit coupling takes the ground state's density of states at the Fermi level from 0.15 to 0.27 per eV per atom."]}, "run_times": {"this_property": ["HSE06 single point with band energies, 2 runs (10 atoms, 108 k-points, spin-polarised): 81 min (bands at 5 k-points) and 94 min (bands at 7 k-points) on 16 vCPUs (Intel Xeon)."]}}